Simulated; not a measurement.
{"formula": "Mg2Cd3Se5", "space_group": "I-4m2", "property": "refractive index and optical absorption", "method": {"name": "r²SCAN+rVV10 by independent particles, moved to HSE06's gap, without excitons, local fields, phonons or spin–orbit coupling", "program": "dft", "known_error": "In our tests on 54 crystals with direct gaps over 1.2 eV, it missed the refractive index measured below the gap by 3% on average, while Abbe numbers were about a quarter too high, and absorption near the edge was often only half the measured."}, "notes": ["The onsets share the error of HSE06's gap. In our tests on 150 semiconductors to which it gave 1 to 4 eV, HSE06 missed the measured gap by 0.3 eV on average, and was up to about 1 eV too narrow in ionic ones.", "The remaining notes are on the crystal's structure and ground state.", "The gap in r²SCAN+rVV10 is typically 20 to 30% too narrow, by our tests."], "caution": "Some of these results are doubtful; see the notes after them.", "structure": {"cell": {"a": 4.27, "c": 30.065}, "sites": [["Mg", "4e", 0, 0, 0.4008], ["Cd", "2a", 0, 0, 0], ["Cd", "4e", 0, 0, 0.1984], ["Se", "2c", 0, 0.5, 0.25], ["Se", "4f", 0, 0.5, 0.0519], ["Se", "4f", 0, 0.5, 0.6466]], "relaxed_in": "r²SCAN+rVV10", "starting_structure": "a calculated one, made by putting other elements into a structure from the Materials Project or the Crystallography Open Database and relaxing it with the learned potential PET-OMat"}, "values": {"refractive_index_at_long_wavelengths": 2.31, "electronic_permittivity": 5.33, "refractive_index_at_589_nm": 2.5, "refractive_index_at_589_nm_by_polarisation": {"across c": 2.51, "along c": 2.49}, "birefringence_at_long_wavelengths": 0.002, "birefringence_at_589_nm": 0.02, "abbe_number": null, "onset_of_direct_absorption_at_1_per_μm_eV": 2.29, "onset_above_band_gap_eV": 0.04, "onset_of_direct_absorption_at_10_per_μm_eV": 3.5, "direct_absorption_at_589_nm_per_μm": 0, "efficiency_of_an_ideal_solar_cell_0.5_μm_thick_by_direct_absorption_percent": 16.2}, "ground_state": {"method": "r²SCAN+rVV10", "program": "dft", "energy_above_hull_meV_per_atom": 12, "magnetic_order": "none"}, "notes_on_the_results": {"notes": ["Every transition is moved up by 0.47 eV, which makes the least direct gap 2.25 eV, as in HSE06. That is also its band gap.", "The transition across r²SCAN+rVV10's least direct gap, at Γ, is allowed: its Kane energy 2|p|²/m is 6.7 eV, as a mean over polarisations (10 across c and 0.00 along c). That is summed over the 2 transitions within about 0.03 eV of the lowest. Another strong transition lies only 0.10 eV higher, and isn't counted.", "Some polarisation reaches 1 per μm at 2.27 eV, and at 2.37 eV all of them do, a spread of 0.10 eV. By axis, it is first reached at 2.27 eV across c and 2.37 eV along c.", "Up to 9 eV, the mean ε₂, smoothed, has peaks of 9.1 at 5.9 eV and 8.3 at 8.1 eV.", "The mean index rises by 0.1655 from 656 to 486 nm, for an Abbe number of 9.1, which doesn't count, since the crystal absorbs at or near those wavelengths.", "Sunlight (AM1.5G) offers 9.7 mA/cm² above the band gap of 2.25 eV, of which a film 500 nm thick on a mirror, with no reflection at its front, absorbs 9.0. With only the radiative loss of a perfect absorber with that gap, a film's efficiency would be 16.2%.", "Spin–orbit coupling, which is left out, narrows the least direct gap by 0.13 eV, and may move the onsets by as much."]}, "run_times": {"this_property": ["HSE06 single point (10 atoms, 49 k-points): 63 s on 16 vCPUs (AMD EPYC).", "r²SCAN+rVV10 single point with independent-particle optics, 2 runs (10 atoms, 81 k-points): 37 s (1 k-point for the optics, 19 empty bands) and 2.4 min (50 empty bands) on 4 vCPUs (AMD EPYC).", "Together these used 29 vCPU-minutes."]}}